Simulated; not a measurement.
{"series": "Core levels after a step on hydroxylated α-Al₂O₃(0001), with 15.3 bridging OH per nm²: first a precursor of Al binds at O–H and loses Me as CH₄; and in this step H₂O replaces the grafted group's Me with OH, releasing CH₄", "what_changes": "the rest of the precursor", "about": "These values are gathered from the members' own records, and the series may have further members that aren't given here. A pair of members is compared in the methods that have both. The methods disagree on it if two put it in opposite orders, each by more than any stated margin, and it's otherwise too close to tell if one is within that margin. Signs are counted likewise. A percentage is null where the mean size is within the margin. Agreement between methods doesn't show that they're right.", "quantities": [{"quantity": "Al 2p3/2 binding energy from the clean face's vacuum level, in eV", "methods_and_checks": ["Plane-wave PAW DFT in VASP 6.6.1, as the difference of total energies with and without a core hole, corrected on a surface for the hole's periodic images. Each functional takes the same structure, which r²SCAN+rVV10 in our DFT code relaxed, mostly from a learned potential's proposal. Each element's binding energies are tied to one measured line, so the functionals' agreement on their size shows little, and it's their changes between members that test them. The runs have a frozen core, and on our test molecules r²SCAN's 2p shifts of Al, Si, P and S were on average 6 to 7% larger than all-electron PySCF's, by up to 0.6 eV, and some metals' were off by as large a share or more. A small shift whose initial- and final-state parts nearly cancel can be off by a larger one. A member with unlike atoms of an element gives the sort that its note names. Unless the quantity names an element, that atom can be of another element from one member to the next, as the one that binds comes first. Outside metals each face has its own zero, its vacuum level, so a change of binding energy between faces includes that of their potentials, and spectra wouldn't show it as it stands. Members can differ in their site and coverage, and their own records have the known errors."], "members": [{"member": "AlMe₂(OiPr) monomer", "note": "2p3/2 of Al in C3H8AlO2, bonded to 2 O, and to 3 O of the surface; its sort is unchecked against measurements", "r²SCAN": 77.86, "HSE06": 77.79, "PBEsol": 77.66}, {"member": "AlMe₃ monomer", "note": "2p3/2 of Al in CH4AlO, bonded to O and C, and to 2 O of the surface; its sort is unchecked against measurements", "r²SCAN": 77.33, "HSE06": 77.26, "PBEsol": 77.18}], "agreement": {"margin": 0.1, "all methods": {"on_each_member's_sign": {"agree": 2, "disagree": 0}, "on_each_pair's_order": {"agree": 1, "disagree": 0}}, "HSE06 against r²SCAN": {"on_each_member's_sign": {"agree": 2, "disagree": 0}, "on_each_pair's_order": {"agree": 1, "disagree": 0}, "mean_difference": -0.07, "mean_absolute_difference_as_percent_of_the_mean_size": 0.1, "mean_absolute_difference_in_changes_between_members_as_percent_of_their_mean_size": 0.0}, "PBEsol against r²SCAN": {"on_each_member's_sign": {"agree": 2, "disagree": 0}, "on_each_pair's_order": {"agree": 1, "disagree": 0}, "mean_difference": -0.175, "mean_absolute_difference_as_percent_of_the_mean_size": 0.2, "mean_absolute_difference_in_changes_between_members_as_percent_of_their_mean_size": 9.4}}}, {"quantity": "O 1s binding energy from the clean face's vacuum level, in eV", "methods_and_checks": ["Plane-wave PAW DFT in VASP 6.6.1, as the difference of total energies with and without a core hole, corrected on a surface for the hole's periodic images. Each functional takes the same structure, which r²SCAN+rVV10 in our DFT code relaxed, mostly from a learned potential's proposal. Each element's binding energies are tied to one measured line, so the functionals' agreement on their size shows little, and it's their changes between members that test them. The runs have a frozen core, and on our test molecules r²SCAN's 2p shifts of Al, Si, P and S were on average 6 to 7% larger than all-electron PySCF's, by up to 0.6 eV, and some metals' were off by as large a share or more. A small shift whose initial- and final-state parts nearly cancel can be off by a larger one. A member with unlike atoms of an element gives the sort that its note names. Unless the quantity names an element, that atom can be of another element from one member to the next, as the one that binds comes first. Outside metals each face has its own zero, its vacuum level, so a change of binding energy between faces includes that of their potentials, and spectra wouldn't show it as it stands. Members can differ in their site and coverage, and their own records have the known errors."], "members": [{"member": "AlMe₂(OiPr) monomer", "note": "1s of O in C3H8AlO2, bonded to C and Al; its sort is unchecked against measurements", "r²SCAN": 534.74, "HSE06": 534.67, "PBEsol": 534.9}, {"member": "AlMe₃ monomer", "note": "1s of O in CH4AlO, bonded to H and Al; its sort is unchecked against measurements", "r²SCAN": 535.26, "HSE06": 535.17, "PBEsol": 535.3}], "agreement": {"margin": 0.1, "all methods": {"on_each_member's_sign": {"agree": 2, "disagree": 0}, "on_each_pair's_order": {"agree": 1, "disagree": 0}}, "HSE06 against r²SCAN": {"on_each_member's_sign": {"agree": 2, "disagree": 0}, "on_each_pair's_order": {"agree": 1, "disagree": 0}, "mean_difference": -0.08, "mean_absolute_difference_as_percent_of_the_mean_size": 0.0, "mean_absolute_difference_in_changes_between_members_as_percent_of_their_mean_size": 3.8}, "PBEsol against r²SCAN": {"on_each_member's_sign": {"agree": 2, "disagree": 0}, "on_each_pair's_order": {"agree": 1, "disagree": 0}, "mean_difference": 0.1, "mean_absolute_difference_as_percent_of_the_mean_size": 0.0, "mean_absolute_difference_in_changes_between_members_as_percent_of_their_mean_size": 23.1}}}, {"quantity": "C 1s binding energy from the clean face's vacuum level, in eV", "methods_and_checks": ["Plane-wave PAW DFT in VASP 6.6.1, as the difference of total energies with and without a core hole, corrected on a surface for the hole's periodic images. Each functional takes the same structure, which r²SCAN+rVV10 in our DFT code relaxed, mostly from a learned potential's proposal. Each element's binding energies are tied to one measured line, so the functionals' agreement on their size shows little, and it's their changes between members that test them. The runs have a frozen core, and on our test molecules r²SCAN's 2p shifts of Al, Si, P and S were on average 6 to 7% larger than all-electron PySCF's, by up to 0.6 eV, and some metals' were off by as large a share or more. A small shift whose initial- and final-state parts nearly cancel can be off by a larger one. A member with unlike atoms of an element gives the sort that its note names. Unless the quantity names an element, that atom can be of another element from one member to the next, as the one that binds comes first. Outside metals each face has its own zero, its vacuum level, so a change of binding energy between faces includes that of their potentials, and spectra wouldn't show it as it stands. Members can differ in their site and coverage, and their own records have the known errors."], "members": [{"member": "AlMe₂(OiPr) monomer", "note": "1s of C in C3H8AlO2, bonded to H, O and 2 C; its sort is unchecked against measurements", "r²SCAN": 290.3, "HSE06": 290.33, "PBEsol": 290.35}, {"member": "AlMe₃ monomer", "note": "1s of C in CH4AlO, bonded to 3 H and Al; its sort is unchecked against measurements", "r²SCAN": 287.34, "HSE06": 287.37, "PBEsol": 287.43}], "agreement": {"margin": 0.1, "all methods": {"on_each_member's_sign": {"agree": 2, "disagree": 0}, "on_each_pair's_order": {"agree": 1, "disagree": 0}}, "HSE06 against r²SCAN": {"on_each_member's_sign": {"agree": 2, "disagree": 0}, "on_each_pair's_order": {"agree": 1, "disagree": 0}, "mean_difference": 0.03, "mean_absolute_difference_as_percent_of_the_mean_size": 0.0, "mean_absolute_difference_in_changes_between_members_as_percent_of_their_mean_size": 0.0}, "PBEsol against r²SCAN": {"on_each_member's_sign": {"agree": 2, "disagree": 0}, "on_each_pair's_order": {"agree": 1, "disagree": 0}, "mean_difference": 0.07, "mean_absolute_difference_as_percent_of_the_mean_size": 0.0, "mean_absolute_difference_in_changes_between_members_as_percent_of_their_mean_size": 1.4}}}, {"quantity": "shift from the substrate's own line, of a surface atom that the species has changed, in eV", "methods_and_checks": ["Plane-wave PAW DFT in VASP 6.6.1, as the difference of total energies with and without a core hole, corrected on a surface for the hole's periodic images. Each functional takes the same structure, which r²SCAN+rVV10 in our DFT code relaxed, mostly from a learned potential's proposal. Each element's binding energies are tied to one measured line, so the functionals' agreement on their size shows little, and it's their changes between members that test them. The runs have a frozen core, and on our test molecules r²SCAN's 2p shifts of Al, Si, P and S were on average 6 to 7% larger than all-electron PySCF's, by up to 0.6 eV, and some metals' were off by as large a share or more. A small shift whose initial- and final-state parts nearly cancel can be off by a larger one. A member with unlike atoms of an element gives the sort that its note names. Unless the quantity names an element, that atom can be of another element from one member to the next, as the one that binds comes first. Outside metals each face has its own zero, its vacuum level, so a change of binding energy between faces includes that of their potentials, and spectra wouldn't show it as it stands. Members can differ in their site and coverage, and their own records have the known errors."], "members": [{"member": "AlMe₂(OiPr) monomer", "note": "1s of surface O bonded to 2 Al, and to Al of the species; its sort is unchecked against measurements", "r²SCAN": -0.39, "HSE06": -0.39, "PBEsol": -0.38}, {"member": "AlMe₃ monomer", "note": "1s of surface O bonded to 2 Al, and to Al of the species; its sort is unchecked against measurements", "r²SCAN": -0.36, "HSE06": -0.35, "PBEsol": -0.35}], "agreement": {"margin": 0.1, "all methods": {"on_each_member's_sign": {"agree": 2, "disagree": 0}, "on_each_pair's_order": {"agree": 0, "disagree": 0, "too_close_to_tell": 1}}, "HSE06 against r²SCAN": {"on_each_member's_sign": {"agree": 2, "disagree": 0}, "on_each_pair's_order": {"agree": 0, "disagree": 0, "too_close_to_tell": 1}, "mean_difference": 0.005, "mean_absolute_difference_as_percent_of_the_mean_size": 1.3, "mean_absolute_difference_in_changes_between_members_as_percent_of_their_mean_size": null}, "PBEsol against r²SCAN": {"on_each_member's_sign": {"agree": 2, "disagree": 0}, "on_each_pair's_order": {"agree": 0, "disagree": 0, "too_close_to_tell": 1}, "mean_difference": 0.01, "mean_absolute_difference_as_percent_of_the_mean_size": 2.7, "mean_absolute_difference_in_changes_between_members_as_percent_of_their_mean_size": null}}}]}